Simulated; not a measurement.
{"formula": "MnO", "space_group": "Fm-3m", "property": "relaxed structure and ground state", "method": {"name": "MS2", "program": "VASP 6.6.1", "in_general": "The crystal is relaxed with density functional theory in VASP, a plane-wave PAW code, using MS2, a meta-GGA functional, with spin. DFT starts from a learned potential's guess (PET-MAD or PET-OMat) where that lies near the starting structure, and from the starting structure too where the guess goes far. A few collinear magnetic orders are tried wherever a moment survives, and the relaxation keeps the starting symmetry unless such an order lowers it. All this is at 0 K, for perfectly ordered crystals, without zero-point energy, spin–orbit coupling, a Hubbard U or long-range dispersion forces. VASP gives the energies, forces and stresses, and our own optimiser moves the atoms and the cell, with the stress corrected for the finite cutoff. In our tests, runs on one structure settled in states up to 0.17 eV per atom apart, and volumes were up to 8% too small."}, "structure": {"cell": {"a": 4.408}, "sites": [["Mn", "4a", 0, 0, 0], ["O", "4b", 0.5, 0.5, 0.5]], "relaxed_in": "MS2", "starting_structure": "a measured one from the Crystallography Open Database", "before_relaxation": {"space_group": "Fm-3m", "cell": {"a": 4.446}, "sites": [["Mn", "4a", 0, 0, 0], ["O", "4b", 0.5, 0.5, 0.5]]}}, "values": {"volume_Å3_per_atom": 10.71, "density_g_per_cm3": 5.5, "formation_energy_eV_per_atom": -1.524, "band_gap_eV": 1.07, "least_direct_gap_eV": 1.71, "magnetic_order": "antiferromagnetic", "net_spin_moment_μB_per_formula_unit": 0.0, "largest_atomic_spin_moment_μB": 4.12}, "measured": ["Measured at an unlisted temperature: a = 4.446 Å (Zhang, Physics and Chemistry of Minerals, 1999; COD 9006658). The relaxed volume is 2.5% smaller."], "notes_on_the_results": {"notes": ["Relaxed MnO: space group Fm-3m, 2 atoms in the primitive cell, 10.71 Å³ per atom, 5.50 g/cm³", "Neighbours: Mn has 6 O at 2.20 Å [MnO₆ octahedron]. O has 6 Mn at 2.20 Å. The shortest Mn–Mn distance is 3.12 Å.", "Formation energy: −1.524 eV per atom, from antiferromagnetic distorted δ-Mn (space group I4/mmm, not its usual form) and O₂ molecules.", "Magnetism: antiferromagnetic, with no net moment. Spins are opposed in half of the Mn–Mn pairs at 3.12 Å and in all at 4.41 Å. The spins form alternating (111) layers, 2.5 Å apart. The pairs that O bridges at over 140° are Mn–O–Mn at 4.41 Å (180°), all opposed. The moments within atomic spheres, whose radii are about 0.4 of each atom's shortest bond and so grow with it, are Mn ±4.12 μB.", "This is the lowest state found from six collinear starts. On the structure relaxed from parallel spins, rougher runs with fewer k-points give the states these energies in meV per Mn, by the share of Mn–Mn pairs that are opposed: this order (half at 3.14 Å and all at 4.45 Å), −122; 2/3 at 3.14 Å and 1/3 at 4.45 Å, −115; 2/3 at 3.14 Å and none at 4.45 Å, −84; 1/4 at 3.14 Å and half at 4.45 Å, −67; parallel, 0. With each relaxed and with the full k-points, this state lies 136 meV per Mn below parallel spins. The list leaves out further states, from −65 up. In the list, the states at −115, −84 and 0 are metals.", "This order strains the crystal by up to 2.8%, which is averaged out in the structure above.", "Band gap (MS2): 1.07 eV, indirect. The least direct gap is 1.71 eV. That is in the zone of the magnetic cell, which is twice as large as the crystal's primitive cell and folds its bands."]}, "run_times": {"this_calculation": ["VASP, MS2 single point, 11 runs (spin-polarised): from 32 s (2 atoms, 9×9×9 k-mesh, light settings) to 5.3 min (8 atoms, 216 k-points, light settings) on 4 vCPUs (AMD EPYC), summing to 24 min.", "The learned potential PET-OMat, finite-difference Hessian to precondition DFT's relaxation, 3 runs: from 10 s (2 atoms) to 14 s (4 atoms) on 4 vCPUs (AMD EPYC), summing to 35 s.", "VASP, MS2 relaxation, 2 runs (spin-polarised): 3.5 min (2 atoms, 13×13×13 k-mesh, 3 steps) and 6.4 min (4 atoms, 108 k-points, 4 steps) on 4 vCPUs (AMD EPYC).", "VASP, MS2 relaxation (2 atoms, 17×17×17 k-mesh, spin-polarised, 3 steps): 4.1 min on 16 vCPUs (AMD EPYC).", "VASP, MS2 single point with band energies (4 atoms, 500 k-points, bands at 169 k-points, spin-polarised): 4.0 min on 16 vCPUs (AMD EPYC).", "Together these used 4.5 vCPU-hours."]}}